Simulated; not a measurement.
{"formula": "Ca3Zn4In2", "space_group": "C2/m", "property": "plasma frequency and Fermi velocity", "method": {"name": "r²SCAN", "program": "The DFT code and BoltzTraP2 26.3.1", "known_error": "In our tests on 28 metals, its plasma frequencies missed the measured ones by 13% in the median and were mostly too high, most of all in the magnets Fe and FeSn, at 1.7 and 2.6 times the measured."}, "notes": ["BoltzTraP2 interpolated the bands from 2017 irreducible k-points. The sums over the Fermi surface are at 300 K, without spin–orbit coupling. The plasma frequency is Drude's, unscreened. All electrons are taken to have one mean free path λ, which isn't calculated. Correlations that make electrons heavier are left out."], "values": {"plasma_frequency_eV": 4.38, "rms_fermi_velocity_1e5_m_per_s": 6.53, "resistivity_times_mean_free_path_1e-16_ohm_m2": 18.1, "lowest_plasma_frequency_eV": 3.58, "highest_plasma_frequency_eV": 4.95, "resistivity_times_mean_free_path_along_best_axis_1e-16_ohm_m2": 15.3, "resistivity_times_mean_free_path_along_worst_axis_1e-16_ohm_m2": 26.5}, "structure": {"cell": {"a": 10.972, "b": 4.628, "c": 8.861, "beta": 113.18}, "sites": [["Ca", "2a", 0, 0, 0], ["Ca", "4i", 0.3464, 0, 0.32], ["Zn", "4i", 0.0738, 0, 0.4157], ["Zn", "4i", 0.2756, 0, 0.9492], ["In", "4i", 0.3671, 0, 0.7034]], "relaxed_in": "r²SCAN", "starting_structure": "a calculated one from the Alexandria database"}, "ground_state": {"method": "r²SCAN", "program": "dft", "energy_above_hull_meV_per_atom": 20, "magnetic_order": "none"}, "notes_on_the_results": {"notes": ["The plasma frequency is 4.95 eV at 8° from [101], 4.50 along b and 3.58 at 5° from [10−1], with a root mean square of 4.38. On their own k-mesh, these sums have 0.40 states per eV and atom at the Fermi level.", "The resistivity times λ is 15.3 × 10⁻¹⁶ Ω m² at 6° from [101], 15.9 along b and 26.5 at 7° from [10−1], with a harmonic mean of 18.1."]}, "run_times": {"this_property": ["r²SCAN single point with band energies, 7 runs (9 atoms, 240 k-points): from 12 s (bands at 116 k-points) to 43 s (bands at 2,017 k-points) on 16 vCPUs (AMD EPYC), summing to 2.7 min.", "BoltzTraP2, band interpolation and Boltzmann transport, 4 runs (9 atoms, 6 bands): from 5 s (270 irreducible k-points) to 27 s (2,017 irreducible k-points) on 4 vCPUs (AMD EPYC), summing to 49 s.", "Together these used 46 vCPU-minutes."]}}